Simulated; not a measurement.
{"step": "Ir(cod)(Cp)* → Ir(cyclo[CCHCHCHCH])(cod)* + H*", "covered_by": "(Cp)*, 2 in the cell, or 1.2 a nm²", "abbreviations": {"cod": "1,5-cyclooctadiene, C8H12", "Cp": "cyclopentadienyl, C5H5"}, "face": "Ir(111)", "about": "Part of a network of reactions for the thermal atomic layer deposition of Ir on itself. The slab was cut from the crystal at rev-vdW-DF2's lattice (a = 3.859 Å), and is 11.1 Å thick, with its lowest 67% of atoms held. In rev-vdW-DF2's tests of this slab with Cl, CO and an adatom, a finer k-mesh than the energies' moved an energy of adsorption by up to 0.02 eV (1.0%), a wider cell (where the site was the same) by 0.05 eV (2.3%), and more held layers by 0.06 eV (2.9%), where the percentages are of those energies' mean size.", "method": "Plane-wave PAW DFT in our DFT code. rev-vdW-DF2 made the structures and vibrations, from starts that learned potentials proposed, and r²SCAN+rVV10, optB88-vdW and RPBE are single points on those structures. optB88-vdW is close kin to rev-vdW-DF2, so their agreement shows little. RPBE has no dispersion, so it binds large fragments too weakly, to the slab and to each other. A star marks what is adsorbed. Energies are electronic, with no zero-point energy unless they say so. PET-MAD ran with D3 dispersion. The slab is Ir150, with its lowest 100 atoms held, in a cell of 1.61 nm² by 32.5 Å, with a dipole correction. Its k-mesh is 2×2 shifted for structures and 3×3 shifted for energies, which are extrapolated from a Gaussian smearing of 0.2 eV. Each energy had a search for lower electronic states. rev-vdW-DF2's also tested for a magnet, and the other methods have spin only where it found one. In a bond or a structure the slab's atoms are marked (s) and the layer's (l), and z is from the slab's highest atom under the layer alone. Atoms count as bonded within 1.22 times the sum of their covalent radii plus 0.1 Å, and hollows of different stacking aren't told apart. Wavenumbers are with the slab held still, so by the reduced mass the stretch of a bond to one of its atoms is too low, by up to about half where that atom is much the lighter. The layer is held still too, so the stretch of a heavy atom's bond to one of its light atoms can be several times too low. The layer's copies are spectators, and whatever the equation names is added to them. Every structure has that same count, which stay whole on the slab but are arranged anew, and its energy is taken against the layer alone, as its own search arranged it, which needn't be the lowest way. What is added can squeeze the spectators into the rest of a small cell, which can cost more than on a wide face at this coverage. Only a metal atom that is added, bare or in a complex, may bond to spectators, and not if one of its ligands is their like. Any other bond to one counts as another species, and so as another step. Whether such a layer would form, or last at a process's temperature, isn't tested here. Each reactant and product is at its lowest found, in a cell of its own with the whole layer. But Ir(cod)(Cp)* was sought by landing the free molecule, so a lower form may lie behind a barrier. A path may pass through such a form, and the values still count from the given one.", "the_layer_alone_in_rev-vdW-DF2": {"copies_by_their_bonds": {"C to 1 Ir (×5)": 2}}, "search": "The learned potential PET-MAD began 18 scans and 40 guesses with the bonds half made, tried tops in 64 further arrangements of the spectators, and refined the lowest. DFT tried 3 of its lowest paths, and a lower one may exist. Moves between sites, of the spectators too, are taken to be faster than the step.", "known_errors": ["Against 15 barriers of small molecules on Ru, Rh, Ir and NiAl, derived from measurements (three are those of functionals that match molecular beams, one of them RPBE), the mean absolute error was 0.41 eV (46% of the mean size) in rev-vdW-DF2, 0.50 (55%) in r²SCAN+rVV10, 0.35 (39%) in optB88-vdW and 0.16 (18%) in RPBE. On average rev-vdW-DF2 put the 7 from the gas 0.56 eV (77%) too low, the 5 splittings on the surface 0.29 eV (31%) too low and the 3 recombinations 0.28 eV (22%) too high. In rev-vdW-DF2, 29 differences between them of over 0.2 eV (0.87 on average) were 58% off, and 86% had the right sign. So rev-vdW-DF2 missed our pass mark (0.2 eV and 25%, with differences under 50% off and 85% right in sign). RPBE met it. Trends between faces are barely tested. No measured case had a halogen, a precursor or a large ligand, or was on Mo or a silicide.", "In all 26 whole reactions that were checked against tabulated enthalpies (of metal halides, carbonyls and RuO₄), all four methods put the way from the gaseous precursor to the film too far uphill, by a mean 1.6 to 1.9 eV a molecule (47% to 57% of the mean size). Their spread doesn't show this error, and how it's shared among the steps is unknown.", "That check is of clean faces. Among spectators only two values were checked, water's binding among O on Ru and CO's barrier to burning among O on Rh (with 0.44 of a layer, against the measured 0.5), and the mean absolute error was 0.18 eV (20% of the mean size) in rev-vdW-DF2, 0.33 (37%) in r²SCAN+rVV10, 0.18 (21%) in optB88-vdW and 0.27 (30%) in RPBE. These are too few for a pass.", "A lower arrangement may exist. A fragment that is no step's reactant has seldom had such a start.", "Of 161 random states and tops on covered faces, a search twice as long from another seed found one lower by over 0.1 eV for 29 (18%), by 1.12 eV at most, and only a higher one for 25. It found one for 1 of the 2 that had none.", "In 14 random cases with no spin in the narrower cells, VASP's r²SCAN+rVV10 gave the saddles' heights over their two ends within 0.008 eV of this program's on average (1.0% of their mean size), and 0.04 eV at worst."], "outcome": "The top is a saddle that was converged on DFT's forces, with a negative curvature along its mode. DFT relaxations from its two sides gave the structures before and after it. Those could stop at 0.05 eV/Å, so either may be a shelf and no true minimum.", "top_above_the_reactants_eV": {"covered": {"rev-vdW-DF2": 0.24, "r²SCAN+rVV10": 0.17, "optB88-vdW": 0.36, "RPBE": 0.52, "range": "0.35 eV, 109% of their mean size (0.19 eV without RPBE)"}, "clean": {"rev-vdW-DF2": 0.0, "r²SCAN+rVV10": 0.0, "optB88-vdW": 0.01, "RPBE": 0.04}}, "top_above_the_free_molecule_eV": {"covered": {"rev-vdW-DF2": -0.81, "r²SCAN+rVV10": -1.16, "optB88-vdW": -0.9, "RPBE": 1.12, "range": "2.28 eV, 229% of their mean size (0.35 eV without RPBE)", "signs": "differ, but only by RPBE's"}, "clean": {"rev-vdW-DF2": -1.22, "r²SCAN+rVV10": -1.56, "optB88-vdW": -1.27, "RPBE": 0.54}}, "rise_of_the_top_from_the_clean_face_eV": {"rev-vdW-DF2": 0.41, "r²SCAN+rVV10": 0.4, "optB88-vdW": 0.37, "RPBE": 0.58, "range": "0.21 eV, 48% of their mean size (0.04 eV without RPBE)", "signs": "agree"}, "rates": {"about": "By transition-state theory, at kT/h over the highest in free energy of the top and the two sides, with no tunnelling, diffusion or count of equivalent paths. Where two fragments meet, a constant is per site, and is to be multiplied by both coverages. The adsorbate's atoms vibrate harmonically on a rigid slab, with imaginary modes and those under 50 cm⁻¹ raised to that, which understates the entropy of what is loosely bound. They leave out the layer's own vibrations and the entropy of its arrangements. The products apart have no energy here, so no rise to them is counted.", "°C": [200, 300, 400], "forward": {"rev-vdW-DF2_zero_point_change_to_the_top_eV": -0.16, "rev-vdW-DF2_prefactor_over_the_top_at_300_°C_per_s": "1.9e+12", "log10_rate_constant_per_s": {"rev-vdW-DF2": [11.4, 11.6, 11.7], "r²SCAN+rVV10": [12.1, 12.2, 12.3], "optB88-vdW": [10.1, 10.5, 10.8], "RPBE": [8.4, 9.1, 9.6], "range": [3.7, 3.1, 2.7], "range_without_RPBE": [2.0, 1.7, 1.5]}}, "from_the_gas": {"about": "Of an ideal gas that is trapped at every collision, and then either leaves or takes this step, on 15 sites a nm². It assumes a free way to where the path begins, which may be a ready hole in the layer, so the real chance may be orders of magnitude lower.", "collisions_per_site_and_s_at_10_Pa": [4200.0, 3800.0, 3500.0], "log10_chance_per_collision_if_the_way_in_is_free": {"rev-vdW-DF2": [0.0, 0.0, 0.0], "r²SCAN+rVV10": [0.0, 0.0, 0.0], "optB88-vdW": [0.0, 0.0, 0.0], "RPBE": [-16.0, -14.1, -12.7], "range": [16.0, 14.1, 12.7], "range_without_RPBE": [0.0, 0.0, 0.0]}}}, "in_rev-vdW-DF2": {"apart": {"Ir(cod)(Cp)*": "no bond to the slab", "H*": "H to 1 Ir"}, "along_the_path": {"before": {"eV_against_the_top_on_the_structures_mesh": -0.09, "parting_C26–H27_Å": 1.19, "bonded": "C to 1 Ir"}, "top": {"eV_against_the_top_on_the_structures_mesh": 0.0, "parting_C26–H27_Å": 1.5, "bonded": "C to 1 Ir; H to 1 Ir"}, "after": {"eV_against_the_top_on_the_structures_mesh": -0.49, "parting_C26–H27_Å": 3.02, "bonded": "C to 1 Ir; H to 2 Ir"}}, "at_the_top": {"bonds_to_the_slab_Å": {"C26–Ir(s)": [2.09], "H27–Ir(s)": [1.74]}, "own_bonds_Å": {"Ir1–C2": 2.13, "Ir1–C4": 2.13, "C2–C4": 1.44, "C4–C6": 1.53, "C6–C9": 1.54, "Ir1–C12": 2.12, "C9–C12": 1.52, "Ir1–C14": 2.13, "C12–C14": 1.44, "C14–C16": 1.53, "C2–C19": 1.51, "C16–C19": 1.53, "Ir1–C22": 2.27, "Ir1–C24": 2.21, "C22–C24": 1.44, "Ir1–C26": 2.31, "C24–C26": 1.46, "Ir1–C28": 2.25, "C26–C28": 1.45, "Ir1–C30": 2.29, "C22–C30": 1.42, "C28–C30": 1.43}, "bader_charge_e": 0.01, "bader_charges_e": {"Ir1": 0.54, "C2": -0.09, "C4": -0.09, "C6": 0.05, "C9": 0.06, "C12": -0.09, "C14": -0.11, "C16": 0.03, "C19": 0.04, "C22": -0.09, "C24": -0.12, "C26": -0.19, "C28": -0.11, "C30": -0.09}, "work_function_eV": {"the_layer_alone": 4.5, "with_it": 3.97}, "wavenumbers_cm-1": "767i 28 33 44 61 66 92 124 173 199 209 221 250 265 295 319 334 360 396 412 488 495 518 522 565 576 601 681 696 777 780 802 805 816 818 823 832 858 864 875 884 893 960 970 989 992 993 996 1004 1039 1055 1077 1094 1142 1150 1162 1165 1184 1217 1221 1264 1265 1270 1281 1300 1308 1334 1338 1342 1359 1386 1393 1403 1409 1419 1430 1456 2782 2813 2889 2890 2926 2942 2946 2951 2979 2990 2999 3016 3093 3105 3129 3146", "to_the_nearest_spectators_Å": ["H17–H(l) 2.29", "H17–H(l) 2.35"], "structure_Å": "Ir1 0.00 0.00 3.81; C2 1.24 1.72 3.95; H3 0.73 2.61 3.57; C4 0.91 1.26 5.27; H5 0.14 1.84 5.80; C6 1.93 0.58 6.17; H7 1.77 0.89 7.22; H8 2.94 0.92 5.91; C9 1.83 -0.95 6.06; H10 2.80 -1.43 6.30; H11 1.12 -1.33 6.81; C12 1.34 -1.39 4.70; H13 0.91 -2.40 4.68; C14 1.89 -0.91 3.45; H15 1.80 -1.59 2.59; C16 3.07 0.05 3.38; H17 3.62 -0.16 2.44; H18 3.77 -0.15 4.21; C19 2.62 1.52 3.35; H20 2.58 1.86 2.30; H21 3.36 2.18 3.86; C22 -2.00 -1.01 4.21; H23 -2.17 -1.69 5.04; C24 -1.48 -1.37 2.91; H25 -1.23 -2.38 2.58; C26 -1.49 -0.19 2.06; H27 -0.20 0.04 1.33; C28 -1.86 0.91 2.92; H29 -1.91 1.95 2.61; C30 -2.22 0.39 4.21; H31 -2.58 0.98 5.05; Ir(s) -1.28 -0.15 -0.02; H(l) 5.62 0.95 2.50; H(l) 4.10 -2.47 2.41"}}, "notes": ["Ir(cod)(Cp)* is bound differently on the clean face (C to 1 Ir), so the two faces' values are of unlike states.", "In RPBE the reactant lies above the free molecule at this structure, so barriers and rates from that state mean little there."], "doubts": ["The barrier to getting through the layer from the gas has no estimate here, and may be what limits this step."], "run_times": ["a search for a fragment's layers with the learned potential PET-MAD (230 atoms): 4,885 s on 16 vCPUs (AMD EPYC).", "anneals by molecular dynamics, and relaxations with a learned potential, and not DFT (170 atoms): 148 s on one shared H100.", "relaxations with a learned potential, and not DFT (170 atoms): 1 s on one shared H100.", "rev-vdW-DF2 relaxation of a slab in our DFT code, 4 runs (170 atoms): 290 to 382 s each on 16 vCPUs (AMD EPYC).", "a run of our DFT code that needed more memory, 2 runs (170 atoms): 323 to 1,014 s each on 16 vCPUs (AMD EPYC, Intel Xeon).", "rev-vdW-DF2 single point on a slab in our DFT code, with a search for lower electronic states, 3 runs (170 to 201 atoms): 1,073 to 1,279 s each on 32 vCPUs (AMD EPYC, Intel Xeon).", "a search for a fragment's poses with the learned potential PET-MAD (181 atoms): 1,373 s on 16 vCPUs (AMD EPYC).", "a search for a step's saddles with the learned potential PET-MAD, 2 runs (181 to 201 atoms): 2,885 to 2,910 s each on 16 vCPUs (AMD EPYC, Intel Xeon).", "a search for a fragment's poses among spectators with the learned potential PET-MAD (201 atoms): 963 s on 16 vCPUs (AMD EPYC).", "rev-vdW-DF2 search for a saddle and its ends in our DFT code, with the learned potential PET-MAD choosing the steps (201 atoms): 9,511 s on 16 vCPUs (Intel Xeon).", "r²SCAN+rVV10 single point on a slab in our DFT code, with a search for lower electronic states (170 atoms): 931 s on 16 vCPUs (AMD EPYC).", "optB88-vdW single point on a slab in our DFT code, with a search for lower electronic states (170 atoms): 961 s on 16 vCPUs (Intel Xeon).", "RPBE single point on a slab in our DFT code, with a search for lower electronic states (170 atoms): 329 s on 16 vCPUs (AMD EPYC).", "rev-vdW-DF2 single point on a slab in our DFT code, with a search for lower electronic states (170 atoms): 153 s on 16 vCPUs (AMD EPYC).", "r²SCAN+rVV10 single point on a slab in our DFT code, with a search for lower electronic states (201 atoms): 359 s on 32 vCPUs (AMD EPYC).", "optB88-vdW single point on a slab in our DFT code, with a search for lower electronic states (201 atoms): 170 s on 32 vCPUs (AMD EPYC).", "RPBE single point on a slab in our DFT code, with a search for lower electronic states (201 atoms): 121 s on 32 vCPUs (AMD EPYC).", "rev-vdW-DF2 force constants of an adsorbate by finite differences in our DFT code, 6 runs (201 atoms): 1,761 to 3,641 s each on 16 vCPUs (AMD EPYC, Intel Xeon)."]}